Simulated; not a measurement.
{"formula": "Sc2CF2", "space_group": "P-3m1", "property": "point defect", "of": {"defect": "Mg on Sc's site"}, "method": {"name": "r²SCAN+rVV10 supercell at one k-point, searched from several starting structures in PBEsol, corrected for its size, and set against HSE06's band edges", "program": "VASP 6.6.1, with our DFT code for the band edges and the permittivity, and pydefect 0.10.1 for the correction", "known_error": "Twenty-four acceptors' levels were 0.26 eV from measured ones on average, and mostly too deep; formation energies were 0.5 eV off for Schottky and Frenkel pairs, nearly all in halides, and a like calculation of neutral oxygen vacancies was 0.8 eV off."}, "notes": ["Charges from +1 to −1 were calculated, in a supercell of 90 atoms whose images lie 9.9 Å apart. There, at one mean-value k-point, away from Γ, VASP relaxed eight defect structures with PBEsol, and then, with r²SCAN+rVV10, the best at each charge that the defect held. A relaxation stops, often at its first step in the second functional, once it is predicted to gain under 4 meV more in the first or 8 meV in the second, and that gain is counted. One that runs out of steps may have up to 50 meV left. The size correction (after Kumagai and Oba) uses a static permittivity of 10 to 31 by axis.", "F₂ is taken as no richer than at 1000 K and 1 bar, and all else is at 0 K.", "Only the nearest neighbours are listed, so longer bonds may be left out.", "The remaining notes are on the crystal's structure and ground state.", "The gap in r²SCAN+rVV10 is typically 20 to 30% too narrow, by our tests."], "caution": "Some of these results are doubtful; see the notes after them.", "values": {"host_band_gap_eV": 1.85, "stable_charges": [0, -1], "further_charges_may_be_stable": true, "transition_levels": [{"charges": "0/-1", "above_valence_band_eV": null, "below_conduction_band_eV": null}], "formation_energy_with_fermi_level_at_valence_band_top_eV": {"0": null, "-1": 2.63}, "formation_energy_with_fermi_level_in_mid_gap_eV": 1.7, "growth_for_these_energies": {"favours_the_defect": "most", "chemical_potentials_from_elements_at_0_K_eV": {"Mg": -0.63, "Sc": -1.33}, "in_equilibrium_with": ["solid Sc₃C₂F (structure by analogy)", "solid Sc₃C₄ from the Materials Project", "solid MgF₂ from the Materials Project"]}}, "structure": {"cell": {"a": 3.302, "c": 6.435}, "sites": [["Sc", "2d", "1/3", "2/3", 0.1954], ["C", "1a", 0, 0, 0], ["F", "2d", "1/3", "2/3", 0.6367]], "relaxed_in": "r²SCAN+rVV10", "starting_structure": "a calculated one from the Open Quantum Materials Database"}, "ground_state": {"method": "r²SCAN+rVV10", "program": "our DFT code", "energy_above_hull_meV_per_atom": 0, "magnetic_order": "none"}, "notes_on_the_results": {"notes": ["Aligned by the mean electrostatic potential, HSE06's valence-band top lies 0.21 eV below r²SCAN+rVV10's, and its conduction-band bottom 0.39 eV above r²SCAN+rVV10's, whose gap is 1.25 eV with the supercell's settings. Unless it is said below, a deep level stays put while those edges move, so its depth changes by that edge's shift.", "The level (0/−1) isn't settled: at a charge of 0, the search for a trapped hole found only one that has at most a quarter of its orbital on any one atom, and whose depth this method can't give. Such a carrier can still be a small polaron that one atom shares with its neighbours. By r²SCAN or r²SCAN+rVV10, with the self-interaction taken out, most that we examined had over two thirds of their orbital on seven atoms. It isn't known whether the defect can turn positive.", "At a charge of −1, it has 3 F at 2.13 Å and 3 C at 2.34 Å, where Sc had 3 F at 2.19 Å and 3 C at 2.28 Å.", "These further numbers aren't settled. A state at a charge of 0 isn't counted, since a carrier might trap itself more deeply. If it is counted, then by r²SCAN+rVV10's own states, at +1, 0 and −1, (0/−1) lies 0.26 eV above the valence-band top. A carrier in a wide orbital is counted from its band edge there, and moves with it from r²SCAN to HSE06. The energy of a hole in a wide orbital depends on the cell. At its one k-point, the perfect crystal's highest filled level lies 0.09 eV below the valence-band top. At a charge of 0 the search for a trapped hole found one that is bound by 0.77 eV, but only 17% of it lies on its leading atom. The distortion that traps the hole costs 0.47 eV, so that its light would peak at 0.61 eV.", "These numbers aren't settled, and are only for information. With the Fermi level at the valence-band top, the formation energy came out at 2.58 eV or less at a charge of 0. A bound isn't a run's energy, but that of the next charge with a weakly bound carrier added."]}, "run_times": {"this_property": ["Our DFT code, r²SCAN single point, 2 runs (5 atoms): 3 s (726 k-points) and 4 s (196 k-points) on 4 vCPUs (AMD EPYC).", "Our DFT code, r²SCAN single point with band energies, 2 runs (5 atoms, 196 k-points): 3 s (bands at 132 k-points) and 4 s (bands at 22 k-points) on 4 vCPUs (AMD EPYC).", "Our DFT code, HSE06 single point with band energies (5 atoms, 288 k-points, bands at 1 k-point): 20 s on 16 vCPUs (Intel Xeon).", "Our DFT code, r²SCAN single point with band energies (5 atoms, 375 k-points, bands at 4 k-points): 6 s on 4 vCPUs (Intel Xeon).", "Our DFT code, r²SCAN DFPT Γ-point phonons, permittivity and Born charges with their ground state (5 atoms, 288 k-points, further k-points of its own for the field's response): 47 s on 4 vCPUs (Intel Xeon).", "pydefect, finite-size charge corrections, 13 runs: 2 to 5 s each on 4 vCPUs, summing to 35 s.", "Its runs, timed or not, include those on the perfect crystal, and any on an element, but not those behind its hull of competing phases."]}}